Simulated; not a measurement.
{"formula": "Ru2Sn13", "space_group": "P-1", "property": "Mössbauer parameters", "of": {"nucleus": "99Ru"}, "method": {"name": "r²SCAN", "program": "dft", "known_error": "In our tests its isomer shifts missed 11 measured ones by 0.06 mm/s on average, of a range of 1.9."}, "notes": ["The parameters are for atoms at rest. Velocities are for the γ ray of 89.4 keV. The coupling is eQVzz, for the excited level's tabulated quadrupole moment Q of +231 mb (Stone, IAEA, INDC(NDS)-0833, 2021).", "The isomer shift is against Ru metal, from the density at the nucleus by a straight line that is fitted to the measured shifts of 11 sites. Four of those are complex ions, which we calculated in salts of our own choice. We haven't compared this nucleus's calculated couplings with measured ones.", "Spin–orbit coupling is left out, which can move the gradients at and beside Sn. In our tests it moved some heavy elements' by next to nothing, and Bi's in Bi₂Se₃ by over half.", "The remaining notes are on the crystal's structure and ground state.", "r²SCAN puts grey tin, the reference for Sn, about 0.1 eV per atom too far below white tin, the metal (against the real difference in Mehl et al., arXiv:2010.07168). So a metal's formation energy can be about 0.1 eV too high for each Sn atom, as our fit to measured intermetallics also finds, with a wide scatter. That changes its energy above the hull only where elemental Sn is a competing phase."], "caution": "Some of these results are doubtful; see the notes after them.", "structure": {"cell": {"a": 6.983, "b": 7.346, "c": 8.044, "alpha": 74.4, "beta": 76.42, "gamma": 79.95}, "sites": [["Ru", "2i", 0.1858, 0.0718, 0.6732], ["Sn", "1a", 0, 0, 0], ["Sn", "2i", 0.0742, 0.17, 0.3478], ["Sn", "2i", 0.2117, 0.436, 0.6872], ["Sn", "2i", 0.1934, 0.7158, 0.2936], ["Sn", "2i", 0.2789, 0.4616, 0.0418], ["Sn", "2i", 0.4412, 0.8004, 0.516], ["Sn", "2i", 0.4512, 0.9006, 0.8839]], "relaxed_in": "r²SCAN", "starting_structure": "a calculated one from the Alexandria database"}, "values": {"sites": {"Ru": {"isomer_shift_mm_per_s": -0.61, "quadrupole_coupling_mm_per_s": 0.19, "Vzz_1e21_V_per_m2": 2.43, "asymmetry": 0.48, "Vzz_axis": "at 34° to its shortest bond (to Sn)"}}}, "ground_state": {"method": "r²SCAN", "program": "dft", "energy_above_hull_meV_per_atom": 166, "magnetic_order": "none"}, "notes_on_the_results": {"notes": ["At Ru, a coarser mesh of k-points changes the quadrupole coupling by 0.01 mm/s.", "By Löwdin's projections, Ru's d orbitals hold 7.63 electrons, and dxy + dx²−y² − (dxz + dyz)/2 − dz² is +0.09, with z along the axis of Vzz. These counts move charge from anions to cations, so they compare only between sites with like neighbours, and to about 0.03 electron. A positive imbalance makes Vzz more positive, but uneven p orbitals, which aren't counted, often outweigh it."]}, "run_times": {"this_property": ["r²SCAN single point with electric field gradients, 2 runs (15 atoms): 53 s (245 k-points) and 75 s (540 k-points) on 16 vCPUs (Intel Xeon).", "r²SCAN single point (15 atoms, 245 k-points): 53 s on 16 vCPUs (Intel Xeon).", "Together these used 48 vCPU-minutes."]}}